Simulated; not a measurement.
{"formula": "Ba2MgUO6", "space_group": "Fm-3m", "property": "lattice thermal conductivity", "of": {"temperature_K": 600}, "method": {"name": "the phonons' Boltzmann equation by relaxation times, with three-phonon and isotope scattering, and wave-like tunnelling between branches, on forces from r²SCAN", "program": "The DFT code and phono3py 4.13, with our own scripts for the force constants", "known_error": "In our tests near 300 K, some in PBEsol, crystals that were too anharmonic for this method or had imaginary modes came out at 0.3 to 4 times the measured value."}, "notes": ["The vibrations are calculated without spin–orbit coupling, which can shift them with such heavy atoms.", "The remaining notes are on the crystal's structure and ground state.", "Where empty 5f levels set the gap, that in r²SCAN can be far narrower than a hybrid functional's, and we haven't tested it against measurement.", "With spin–orbit coupling a gap in r²SCAN is usually too narrow, so it needn't be nearer the real one than the gap without."], "caution": "Some of these results are doubtful; see the notes after them.", "values": {"conductivity_W_per_m_K": null}, "structure": {"cell": {"a": 8.391}, "sites": [["Ba", "8c", 0.25, 0.25, 0.25], ["Mg", "4a", 0, 0, 0], ["U", "4b", 0.5, 0.5, 0.5], ["O", "24e", 0.2518, 0, 0]], "relaxed_in": "r²SCAN", "starting_structure": "a calculated one from the Materials Project"}, "ground_state": {"method": "r²SCAN", "program": "dft", "energy_above_hull_meV_per_atom": 0, "magnetic_order": "none"}, "notes_on_the_results": {"notes": ["The conductivity isn't settled, since the fitted force constants give imaginary phonons, among them one of 19i cm⁻¹ at Γ, with 100% of its kinetic energy on O, so the crystal may be unstable at 0 K in this method, though the error from the fit or the k-points can be as large in a soft mode.", "With the imaginary modes simply left out, phono3py gives 2.6 W/(m K) at 600 K, as a mean over directions. That is by relaxation times and tunnelling, and without four-phonon scattering. It may be far off, and counts as no value. In our test in DFT, five real crystals with modes of up to 110i cm⁻¹ came out at 0.3 to 1.9 times their measured conductivities.", "Its harmonic spectrum, by frozen waves, leaves it unsettled whether any mode is imaginary. The lowest came out at 6i cm⁻¹ at Γ."]}, "run_times": {"this_property": ["Drawing of randomly displaced supercells: 1 s on 4 vCPUs (AMD EPYC).", "r²SCAN single point, 46 runs: from 16 s (30 atoms, 2×2×2 k-mesh) to 50 s (40 atoms, 2×2×2 k-mesh) on 4 vCPUs (AMD EPYC), summing to 26 min.", "r²SCAN single point, 10 runs (50 atoms): from 15 s (2×2×2 k-mesh) to 28 s (12 k-points) on 16 vCPUs (AMD EPYC), summing to 3.3 min.", "r²SCAN DFPT permittivity and Born charges with their ground state (10 atoms, 5×5×5 k-mesh, 6×6×6 k-mesh for the field's response in a reduced basis, 10×10×10 k-mesh for the sum of the electric susceptibility): 2.3 min on 4 vCPUs (AMD EPYC).", "phono3py, harmonic phonons, after a fit of force constants to given forces (10 atoms, 729 q-points): 10 s on 16 vCPUs (AMD EPYC).", "phono3py, phonon Boltzmann transport by relaxation times with three-phonon scattering, after a fit of force constants to given forces (10 atoms, 729 q-points): 20 s on 16 vCPUs (AMD EPYC).", "Together these used 2.9 vCPU-hours."]}}